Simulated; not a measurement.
{"formula": "Pd7InP2", "space_group": "I4/mmm", "property": "Bader charges", "method": {"name": "r²SCAN, with Bader's analysis of the density", "program": "our DFT code", "known_error": "In our tests on over 100 crystals, our DFT code's and VASP's mean charges of an element differed by 0.01 e in the median, and by about 0.3 e at most, in perchlorates, where our DFT code's match a calculation with all the electrons."}, "notes": ["Sites are numbered by element in the order of the structure's list, and are given only where an element's atoms differ by 0.05 e or more.", "A Bader charge is not an oxidation state: in a salt it's usually smaller, and in an alloy it also counts how the atoms share the space.", "Our own script averages the atoms' charges, and gives any maximum of the density on a bond between two like atoms of a non-metal or metalloid to those atoms.", "Electrons between the atoms, as in an electride, count as an atom's unless the density has a maximum there."], "structure": {"cell": {"a": 3.97, "c": 19.644}, "sites": [["Pd", "2a", 0, 0, 0], ["Pd", "4d", 0, 0.5, 0.25], ["Pd", "8g", 0, 0.5, 0.1063], ["In", "2b", 0, 0, 0.5], ["P", "4e", 0, 0, 0.1726]], "relaxed_in": "r²SCAN", "starting_structure": "a calculated one from the Alexandria database"}, "values": {"mean_charges_e": {"Pd": -0.12, "In": 0.82, "P": 0.02}, "charges_of_unlike_sites_e": {"Pd1": -0.35, "Pd2": 0.05, "Pd3": -0.15}, "mean_basin_volumes_Å3": {"Pd": 16.3, "In": 15.0, "P": 12.8}}, "ground_state": {"method": "r²SCAN", "program": "our DFT code", "energy_above_hull_meV_per_atom": 22, "magnetic_order": "none"}, "run_times": {"this_property": ["Our DFT code, r²SCAN single point with Bader charges (10 atoms, 675 k-points): 30 s on 4 vCPUs (AMD EPYC)."]}}